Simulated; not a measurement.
{"formula": "Ba6Au3In", "space_group": "P2_1/m", "property": "vacancy", "of": {"defect": "Au vacancy", "site": ["Au", "2e", 0.3401, 0.25, 0.9209], "charge": 0}, "method": {"name": "r²SCAN supercell, relaxed in a fixed cell", "program": "dft", "known_error": "In 25 pure metals the vacancy's energy was 0.3 eV from the measured one on average and up to 1.1 eV off; no alloy or metallic compound was checked, and of magnetic compounds only two oxides, whose O vacancies were 0.3 and 0.9 eV too high."}, "notes": ["It is in a supercell of 60 atoms that repeats every 13.6 Å.", "Its cell was run without spin, so no moment was looked for.", "In the compound the chemical potential of Au is at most its element's, and wherever it is lower, the vacancy costs less by as much.", "An element's sites are numbered in the order in which the structure lists them.", "The values leave out spin–orbit coupling."], "values": {"formation_energy_with_its_atom_put_in_its_element_eV": 1.53, "the_same_with_no_atom_moved_eV": 1.56, "element_as": "fcc Au (space group Fm-3m)", "change_of_net_moment_muB": null}, "structure": {"cell": {"a": 13.648, "b": 4.753, "c": 14.086, "beta": 108.67}, "sites": [["Ba", "2e", 0.0254, 0.25, 0.3881], ["Ba", "2e", 0.1079, 0.25, 0.9453], ["Ba", "2e", 0.3746, 0.25, 0.5338], ["Ba", "2e", 0.5758, 0.25, 0.9075], ["Ba", "2e", 0.7043, 0.25, 0.2452], ["Ba", "2e", 0.7741, 0.25, 0.7342], ["Au", "2e", 0.0554, 0.25, 0.1637], ["Au", "2e", 0.3401, 0.25, 0.9209], ["Au", "2e", 0.8163, 0.25, 0.4991], ["In", "2e", 0.4479, 0.25, 0.2961]], "relaxed_in": "r²SCAN", "starting_structure": "a calculated one from the Alexandria database"}, "ground_state": {"method": "r²SCAN", "program": "dft", "energy_above_hull_meV_per_atom": 39, "magnetic_order": "none"}, "notes_on_the_results": {"notes": ["Of the sites that DFT relaxed, the cheapest is Au2.", "Relaxing moves the nearest atoms: 6 Ba by 0.02 Å outwards on average.", "A learned potential (PET-OMat) gave DFT its first guesses, and found no other low minimum by pushing the atoms around this vacancy. Also relaxed: Au1, 0.01 eV higher (its largest move is Ba's 0.16 Å); Au3, 0.18 eV higher (its largest move is In's 0.28 Å). Part of that comparison is only on the relaxation's coarser k-points."]}, "run_times": {"this_property": ["The learned potential PET-OMat, relaxations of a supercell with a vacancy (59 atoms, 3 defect positions): 32 s on 16 vCPUs (AMD EPYC).", "r²SCAN relaxation in a fixed cell, 4 runs (6 k-points): from 39 s (59 atoms, 4 steps) to 93 s (60 atoms, 4 steps) on 16 vCPUs, summing to 4.5 min.", "r²SCAN single point, 7 runs: from 26 s (59 atoms, 6 k-points) to 4.7 min (59 atoms, 60 k-points) on 16 vCPUs, summing to 13 min.", "r²SCAN single point (20 atoms, 18 k-points): 38 s on 4 vCPUs (Intel Xeon).", "Together these used 4.8 vCPU-hours.", "Its runs, timed or not, include those on the perfect crystal, but not any shared ones behind its element's energy."]}}